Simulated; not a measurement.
{"formula": "PtCrTe4", "space_group": "P2/m", "property": "Bader charges", "method": {"name": "r²SCAN+rVV10, with Bader's analysis of the density", "program": "our DFT code", "known_error": "In our tests on over 100 crystals, our DFT code's and VASP's mean charges of an element differed by 0.01 e in the median, and by about 0.3 e at most, in perchlorates, where our DFT code's match a calculation with all the electrons."}, "notes": ["Sites are numbered by element in the order of the structure's list, and are given only where an element's atoms differ by 0.05 e or more.", "A Bader charge is not an oxidation state: in a salt it's usually smaller, and in an alloy it also counts how the atoms share the space.", "Our own script averages the atoms' charges, and gives any maximum of the density on a bond between two like atoms of a non-metal or metalloid to those atoms.", "Electrons between the atoms, as in an electride, count as an atom's unless the density has a maximum there.", "The values leave out spin–orbit coupling.", "The remaining notes are on the crystal's structure and ground state.", "r²SCAN+rVV10 can give a metal moments that are too large, or that the real one lacks, and can choose the wrong order."], "structure": {"cell": {"a": 5.598, "b": 4.005, "c": 6.867, "beta": 90.63}, "sites": [["Pt", "1a", 0, 0, 0], ["Cr", "1f", 0, 0.5, 0.5], ["Te", "2m", 0.2594, 0, 0.6679], ["Te", "2n", 0.2495, 0.5, 0.1653]], "relaxed_in": "r²SCAN+rVV10", "starting_structure": "a calculated one from the Alexandria database"}, "values": {"mean_charges_e": {"Pt": -0.43, "Cr": 0.94, "Te": -0.13}, "charges_of_unlike_sites_e": {"Te1": -0.28, "Te2": 0.03}, "mean_basin_volumes_Å3": {"Pt": 20.8, "Cr": 12.2, "Te": 30.2}}, "ground_state": {"method": "r²SCAN+rVV10", "program": "our DFT code", "energy_above_hull_meV_per_atom": 10, "magnetic_order": "antiferromagnetic"}, "notes_on_the_results": {"notes": ["The remaining notes are on the crystal's structure and ground state.", "Spin–orbit coupling takes the ground state's density of states at the Fermi level from 0.32 to 0.25 per eV per atom."]}, "run_times": {"this_property": ["Our DFT code, r²SCAN+rVV10 single point with Bader charges (12 atoms, 294 k-points, spin-polarised): 62 s on 16 vCPUs (AMD EPYC)."]}}